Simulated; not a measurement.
{"formula": "HfGaAl", "space_group": "Imma", "property": "relaxed structure and formation energy", "method": {"name": "r²SCAN", "program": "dft", "known_error": "On alloys and other crystals with few anions or none in our tests, it missed measured formation enthalpies by 0.05 eV per atom and volumes by 1.5% on average. Its competing phases and elements may have used any of our builds. Put on one zero, their energies agreed within 0.13 meV per atom in nine of ten, but about one magnetic run in fifty ended in another state."}, "notes": ["A learned potential took the relaxation's first steps, and DFT finished it. No distortion of lower symmetry was looked for, except any that an order of spins or orbitals brings, so the crystal may be unstable against one.", "The values with spin–orbit coupling rest on a further run, with no atom moved. All the others leave it out.", "The hull is built from a list of measured and predicted phases of these elements, in the same method. Most of those were relaxed by a learned potential and then loosely by DFT, which in a few left the potential's cell as it was.", "In our tests the cohesive energies of 22 transition metals missed by 0.4 eV per atom on average, and a compound carries its elements' errors in proportion.", "The states at the Fermi level are averaged over about 0.1 eV.", "The formation energy is relative to hcp Hf, α-Ga and fcc Al.", "Our list of phases has no other structure of this formula, so none was compared."], "values": {"formation_energy_eV_per_atom": -0.488, "energy_above_hull_meV_per_atom": 27, "cohesive_energy_eV_per_atom": 4.75, "band_gap_eV": 0.0, "states_at_fermi_level_per_eV_per_atom": 0.21, "unenhanced_sommerfeld_coefficient_mJ_per_K2_per_mol_of_atoms": 0.5, "density_g_per_cm3": 9.11, "volume_Å3_per_atom": 16.73, "magnetic_order": "none", "formation_energy_with_spin_orbit_eV_per_atom": -0.488, "band_gap_with_spin_orbit_eV": 0.0, "states_at_fermi_level_with_spin_orbit_per_eV_per_atom": 0.21, "dimensions_of_bonding": 3, "is_polar": false, "nearest_neighbours_Å": {"Ga–Al": 2.61, "Ga–Ga": 2.61, "Hf–Al": 3.03}, "neighbours": {"Hf": "6 Al (2 at 3.03 and 4 at 3.06 Å), 6 Ga (4 at 3.06 and 2 at 3.08 Å) and 4 Hf (2 at 3.16 and 2 at 3.23 Å)", "Ga": "2 Ga at 2.61 Å, 4 Al at 2.61 Å and 6 Hf (4 at 3.06 and 2 at 3.08 Å) [icosahedron]", "Al": "4 Ga at 2.61 Å, 2 Al at 2.61 Å and 6 Hf (2 at 3.03 and 4 at 3.06 Å) [icosahedron]"}, "lowest_mixture_of_other_formulas": [{"formula": "Hf2Ga2Al", "space_group": "Fdd2", "share_of_atoms": 0.556, "formation_energy_eV_per_atom": -0.566, "structure_is_from": "OQMD"}, {"formula": "HfGaAl2", "space_group": "I4/mmm", "share_of_atoms": 0.444, "formation_energy_eV_per_atom": -0.451, "structure_is_from": "Alexandria"}], "energy_above_that_mixture_meV_per_atom": 27}, "structure": {"cell": {"a": 5.23, "b": 5.211, "c": 7.365}, "sites": [["Hf", "4e", 0, 0.25, 0.6215], ["Ga", "4a", 0, 0, 0], ["Al", "4c", 0.25, 0.25, 0.25]], "relaxed_in": "r²SCAN", "before_relaxation": {"source": "a calculated one from the Alexandria database", "space_group": "Imma", "cell": {"a": 5.254, "b": 5.254, "c": 7.422}, "sites": [["Hf", "4e", 0, 0.25, 0.6202], ["Ga", "4a", 0, 0, 0], ["Al", "4c", 0.25, 0.25, 0.25]]}}, "notes_on_the_results": {"notes": ["No lower state came from starting with parallel spins.", "It has no gap, as the valence and conduction bands overlap, by at least 0.51 eV.", "With spin–orbit coupling it has no gap, as the valence and conduction bands overlap by at least 0.40 eV. Without it there is none, as they overlap by at least 0.51 eV. The two overlaps come from different k-points, so a change in them needn't all be the coupling's."]}, "run_times": {"relaxation_and_ground_state": ["The learned potential PET-MAD, first guess at the structure, which DFT may not use (6 atoms): 12 s on 4 vCPUs (AMD EPYC).", "r²SCAN single point, 5 runs (6 atoms): from 8 s (300 k-points, light settings) to 17 s (10×10×10 k-mesh) on 4 vCPUs (Intel Xeon), summing to 64 s.", "r²SCAN relaxation (6 atoms, 7×7×7 k-mesh, 5 steps): 13 s on 4 vCPUs (Intel Xeon).", "r²SCAN relaxation (6 atoms, 10×10×10 k-mesh, 3 steps): 7 s on 16 vCPUs (AMD EPYC).", "r²SCAN single point with band energies, 2 runs (6 atoms, 432 k-points): 6 s (bands at 322 k-points) and 10 s (bands at 1,168 k-points) on 16 vCPUs (AMD EPYC).", "r²SCAN single point with band energies, 2 runs (6 atoms, 432 k-points): 7 s (bands at 70 k-points) and 23 s (bands at 60 k-points) on 4 vCPUs.", "r²SCAN single point with density of states (6 atoms, 6×6×6 k-mesh, 12×12×12 k-mesh for the density of states): 8 s on 4 vCPUs (AMD EPYC).", "r²SCAN+SOC single point with density of states (6 atoms, 6×6×6 k-mesh, 12×12×12 k-mesh for the density of states): 10 s on 16 vCPUs (AMD EPYC).", "r²SCAN+SOC single point with band energies (6 atoms, 6×6×6 k-mesh, bands at 11 k-points): 23 s on 4 vCPUs (Intel Xeon).", "Together these used 19 vCPU-minutes."]}}